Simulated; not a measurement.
{"formula": "Co2Ni5Rh5", "space_group": "C2/m", "property": "magnetic ground state among collinear orders", "method": {"name": "r²SCAN", "program": "dft", "known_error": "On metals of V to Ni other than oxides and halides in our tests, it told rightly whether a magnet has a net moment or is an antiferromagnet in 82 of 96, made strong magnets' net moments 14% too large on average, and gave moments to 13 of 22 that have no magnetic order. Its competing phases and elements may have used any of our builds. Put on one zero, their energies agreed within 0.13 meV per atom in nine of ten, but about one magnetic run in fifty ended in another state."}, "notes": ["The moments are spins alone, and a site's is that within a sphere whose radius is about 0.4 of its atom's shortest bond.", "A label such as Ni1 counts that element's sites, in the structure's order.", "Moments that are too large can reverse the polarisation's sign, as they do in iron.", "r²SCAN puts the magnetic metals Cr, Fe and Co too low in energy beside many of their compounds, so one that has been made can seem unstable, most of all where that element is among its competing phases.", "In our tests r²SCAN made most magnetic metals' net moments too large, a few by over half. A weak moment can be several times too large, and even a large one may not be real."], "caution": "Some of these results are doubtful; see the notes after them.", "values": {"magnetic_order": "ferromagnetic", "kind_of_order_is_decided_in_this_method": true, "net_moment_μB_per_formula_unit": 12.77, "magnetisation_T": 1.02, "site_moments_μB": {"Co": 2.17, "Ni1": 0.93, "Ni2": 0.91, "Ni3": 0.93, "Rh1": 0.89, "Rh2": 0.92, "Rh3": 0.9}, "spin_polarisation_at_fermi_level_percent": -41, "list_of_orders": [{"order": "parallel spins", "energy_meV_per_magnetic_atom": 0}, {"order": "spins opposed in half of the Co–Rh2 pairs at 2.51 Å, half at 2.54 Å and none of the Ni1–Rh3 pairs at 2.55 Å (0.7 μB on Rh)", "energy_meV_per_magnetic_atom": 87}, {"order": "spins opposed in all of the Co–Rh2 pairs at 2.51 Å, none at 2.54 Å and none of the Ni1–Rh3 pairs at 2.55 Å (0.4 to 0.7 μB on Ni and 0.4 μB on Rh)", "energy_meV_per_magnetic_atom": 121}]}, "structure": {"cell": {"a": 11.01, "b": 3.666, "c": 8.132, "beta": 117.01}, "sites": [["Co", "4i", 0.3315, 0, 0.0003], ["Ni", "2a", 0, 0, 0], ["Ni", "4i", 0.0842, 0, 0.7539], ["Ni", "4i", 0.1658, 0, 0.499], ["Rh", "2d", 0, 0.5, 0.5], ["Rh", "4i", 0.2489, 0, 0.2415], ["Rh", "4i", 0.4201, 0, 0.7556]], "relaxed_in": "r²SCAN", "starting_structure": "a calculated one from the Alexandria database"}, "ground_state": {"method": "r²SCAN", "program": "dft", "energy_above_hull_meV_per_atom": 28}, "notes_on_the_results": {"notes": ["By their coarse meshes of k-points, the list's energies can be several meV off.", "The polarisation is averaged over about 0.1 eV, and is negative since it favours the minority spin.", "This is the lowest state found from 58 collinear starts. The list's distances and energies, per Co or Ni atom, are from rougher runs with fewer k-points, on the structure relaxed from parallel spins. With the two compared states relaxed and with the full k-points, the best other state lies 83 meV per Co or Ni atom higher. The list leaves out further states, from +126 up.", "The ground state leaves out spin–orbit coupling, which is strong on Rh, and can change or remove the moments, and with them the order and any gap."]}}